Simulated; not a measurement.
{"formula": "LiSrLaS3", "space_group": "Pnma", "property": "Bader charges", "method": {"name": "r²SCAN, with Bader's analysis of the density", "program": "our DFT code", "known_error": "In our tests on over 100 crystals, our DFT code's and VASP's mean charges of an element differed by 0.01 e in the median, and by about 0.3 e at most, in perchlorates, where our DFT code's match a calculation with all the electrons."}, "notes": ["Sites are numbered by element in the order of the structure's list, and are given only where an element's atoms differ by 0.05 e or more.", "A Bader charge is not an oxidation state: in a salt it's usually smaller, and in an alloy it also counts how the atoms share the space.", "Our own script averages the atoms' charges, and gives any maximum of the density on a bond between two like atoms of a non-metal or metalloid to those atoms.", "The remaining notes are on the crystal's structure and ground state.", "The gap in r²SCAN is typically 20 to 30% too narrow, by our tests."], "values": {"mean_charges_e": {"Li": 0.87, "Sr": 1.55, "La": 1.93, "S": -1.45}, "charges_of_unlike_sites_e": {"S1": -1.46, "S2": -1.48, "S3": -1.4}, "mean_basin_volumes_Å3": {"Li": 3.2, "Sr": 19.1, "La": 21.0, "S": 31.4}}, "structure": {"cell": {"a": 11.302, "b": 4.205, "c": 11.574}, "sites": [["Li", "4c", 0.249, 0.25, 0.2106], ["Sr", "4c", 0.3226, 0.25, 0.4927], ["La", "4c", 0.4908, 0.25, 0.8199], ["S", "4c", 0.0508, 0.25, 0.1432], ["S", "4c", 0.2262, 0.25, 0.8029], ["S", "4c", 0.384, 0.25, 0.0564]], "relaxed_in": "r²SCAN", "starting_structure": "a calculated one from the Open Quantum Materials Database"}, "ground_state": {"method": "r²SCAN", "program": "our DFT code", "energy_above_hull_meV_per_atom": 0, "magnetic_order": "none"}, "run_times": {"this_property": ["Our DFT code, r²SCAN single point with Bader charges (24 atoms, 84 k-points): 33 s on 16 vCPUs (Intel Xeon)."]}}